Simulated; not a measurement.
{"step": "SiH3OH* → SiH3* + OH*", "face": "Mo₅Si₃(110)", "about": "Part of a network of reactions for the thermal atomic layer deposition of Mo5Si3 on itself. The slab was cut from the crystal at rev-vdW-DF2's lattice (a = 9.661, c = 4.905 Å), and is 6.8 Å thick, with its lowest 39% of atoms held and Si outermost. In rev-vdW-DF2 it had the lowest surface energy of 18 endings of 3 low-index faces that aren't polar, each in its smallest cell, at chemical potentials midway between those of the film's equilibria with its two neighbouring solids. In rev-vdW-DF2's tests of this slab with Cl, CO and an adatom, a finer k-mesh than the energies' moved an energy of adsorption by up to 0.01 eV (0.7%), a wider cell (where the site was the same) by 0.010 eV (0.5%), and more held layers by 0.11 eV (5.8%), where the percentages are of those energies' mean size.", "method": "Plane-wave PAW DFT in our DFT code. rev-vdW-DF2 made the structures and vibrations, from starts that learned potentials proposed, and r²SCAN+rVV10, optB88-vdW and RPBE are single points on those structures. optB88-vdW is close kin to rev-vdW-DF2, so their agreement shows little, and RPBE has no dispersion, so it binds large fragments too weakly. A star marks what is adsorbed. Each fragment is alone in its cell on a clean face, where a film that grows is crowded and rough. Energies are electronic, with no zero-point energy unless they say so. The slab is Mo30Si24, with its lowest 21 atoms held, in a cell of 1.01 nm² by 22.5 Å, with a dipole correction. Its k-mesh is 2×2 shifted for structures and 3×3 for energies, which are extrapolated from a Gaussian smearing of 0.2 eV. Each energy had a search for lower electronic states. rev-vdW-DF2's also tested for a magnet, and the other methods have spin only where it found one. Wavenumbers are with the slab held still, so by the reduced mass the stretch of a bond to one of its atoms is too low, by up to about half where that atom is much the lighter. Reactants and products are each at their lowest found, and apart, from runs that aren't among those timed here. For a metal complex that any cycle doses, a whole silane, H2, O2, O3 and N2O, that is only among the forms in which it lands from the gas. Free molecules and solids were relaxed in rev-vdW-DF2 too, in cells and meshes of their own, and each method has one cutoff for them and the slab. Atoms count as bonded within 1.22 times the sum of their covalent radii plus 0.1 Å, and hollows of different stacking aren't told apart.", "search": "The learned potential PET-MAD began 18 scans and 40 guesses with the bonds half made, and refined the lowest, which it also tried at 24 other places. Another learned potential climbed from 32 copies of the lowest tops. DFT tried 3 of the lowest paths, and a lower one may exist. Moves between sites and conformers are taken to be faster than the step. One calculator jumped between all these structures, which is the likely cause of any warning on its trajectory's energy.", "known_errors": ["Against 15 barriers of small molecules on Ru, Rh, Ir and NiAl, derived from measurements (three are those of functionals that match molecular beams, one of them RPBE), the mean absolute error was 0.41 eV (46% of the mean size) in rev-vdW-DF2, 0.50 (55%) in r²SCAN+rVV10, 0.35 (39%) in optB88-vdW and 0.16 (18%) in RPBE. On average rev-vdW-DF2 put the 7 from the gas 0.56 eV (77%) too low, the 5 splittings on the surface 0.29 eV (31%) too low and the 3 recombinations 0.28 eV (22%) too high. In rev-vdW-DF2, 29 differences between them of over 0.2 eV (0.87 on average) were 58% off, and 86% had the right sign. So rev-vdW-DF2 missed our pass mark (0.2 eV and 25%, with differences under 50% off and 85% right in sign). RPBE met it. Trends between faces are barely tested. No measured case had a halogen, a precursor or a large ligand, or was on Mo or a silicide.", "A random 162 steps were searched again on PET-MAD alone, about three times as hard and from another seed. In rev-vdW-DF2 its top was over 0.1 eV lower (about 14% of a typical barrier) in 24, and that much higher in 11. Only 10 of the lower ones were converged saddles that lead to the products, and those were at most 0.5 eV lower.", "As a test of the program alone, VASP made r²SCAN+rVV10 single points on the same structures for 1099 steps of smaller fragments without spin. Its barriers differed from our DFT code's by a mean 0.004 eV (0.6% of their mean size), and by at most 0.03."], "outcome": "The top is a saddle that was converged on DFT's forces, with a negative curvature along its mode. DFT relaxations from its two sides gave the structures before and after it. Those could stop at 0.05 eV/Å, so either may be a shelf and no true minimum.", "top_above_the_reactants_eV": {"rev-vdW-DF2": 1.19, "r²SCAN+rVV10": 1.29, "optB88-vdW": 1.23, "RPBE": 1.38, "range": "0.19 eV, 15% of their mean size (0.10 eV without RPBE)"}, "top_above_the_free_molecule_eV": {"rev-vdW-DF2": -0.17, "r²SCAN+rVV10": -0.23, "optB88-vdW": -0.01, "RPBE": 0.7, "range": "0.93 eV, 335% of their mean size (0.22 eV without RPBE)", "signs": "differ, but only by RPBE's"}, "reaction_energy_eV": {"rev-vdW-DF2": -0.32, "r²SCAN+rVV10": -0.27, "optB88-vdW": -0.39, "RPBE": -0.21, "range": "0.18 eV, 61% of their mean size (0.12 eV without RPBE)", "signs": "agree"}, "rates": {"about": "By transition-state theory, at kT/h over the highest in free energy of the top and the two sides, with no tunnelling, diffusion or count of equivalent paths. Where two fragments meet, a constant is per site, and is to be multiplied by both coverages. The adsorbate's atoms vibrate harmonically on a rigid slab, with imaginary modes and those under 50 cm⁻¹ raised to that, which understates the entropy of what is loosely bound.", "°C": [200, 300, 400], "forward": {"rev-vdW-DF2_zero_point_change_to_the_top_eV": -0.05, "rev-vdW-DF2_prefactor_over_the_top_at_300_°C_per_s": "1.8e+12", "log10_rate_constant_per_s": {"rev-vdW-DF2": [0.1, 2.3, 3.8], "r²SCAN+rVV10": [-0.9, 1.4, 3.0], "optB88-vdW": [-0.4, 1.9, 3.4], "RPBE": [-2.0, 0.6, 2.3], "range": [2.1, 1.7, 1.5], "range_without_RPBE": [1.0, 0.9, 0.8]}}, "backward": {"rev-vdW-DF2_zero_point_change_to_the_top_eV": -0.06, "rev-vdW-DF2_prefactor_over_the_top_at_300_°C_per_s": "7.9e+12", "log10_rate_constant_per_s": {"rev-vdW-DF2": [-2.5, 0.2, 2.1], "r²SCAN+rVV10": [-3.0, -0.2, 1.8], "optB88-vdW": [-3.8, -0.9, 1.2], "RPBE": [-3.5, -0.6, 1.5], "range": [1.3, 1.1, 0.9], "range_without_RPBE": [1.3, 1.1, 0.9]}}, "from_the_gas": {"about": "Of an ideal gas that is trapped at every collision, and then either leaves or takes this step, on 15 sites a nm².", "collisions_per_site_and_s_at_10_Pa": [12000.0, 11000.0, 9800.0], "log10_chance_per_collision": {"rev-vdW-DF2": [-2.8, -3.0, -3.2], "r²SCAN+rVV10": [-2.1, -2.5, -2.7], "optB88-vdW": [-4.5, -4.5, -4.4], "RPBE": [-12.1, -10.7, -9.7], "range": [10.0, 8.2, 7.0], "range_without_RPBE": [2.4, 2.0, 1.7]}}}, "in_rev-vdW-DF2": {"apart": {"SiH3OH*": "Si to 2 Mo; H to 1 Mo (×2)", "OH*": "O to 2 Mo", "SiH3*": "Si to 2 Mo; H to 1 Mo"}, "along_the_path": {"before": {"eV_against_the_top_on_the_structures_mesh": -1.05, "parting_O1–Si3_Å": 1.66, "bonded": "Si to 2 Mo; H to 1 Mo (×2)"}, "top": {"eV_against_the_top_on_the_structures_mesh": 0.0, "parting_O1–Si3_Å": 2.54, "bonded": "O to 1 Si; Si to 2 Mo; H to 1 Mo (×2)"}, "after": {"eV_against_the_top_on_the_structures_mesh": -0.26, "parting_O1–Si3_Å": 3.39, "bonded": "O to 1 Si; Si to 2 Mo and 1 Si; H to 1 Mo (×2)"}}, "at_the_top": {"bonds_to_the_slab_Å": {"O1–Si(s)": [1.75], "Si3–Mo(s)": [2.41, 2.41], "H4–Mo(s)": [1.79], "H6–Mo(s)": [1.79]}, "own_bonds_Å": {"O1–H2": 0.98, "Si3–H4": 1.69, "Si3–H5": 1.49, "Si3–H6": 1.7}, "bader_charge_e": -0.91, "bader_charges_e": {"O1": -1.38, "H2": 0.55, "Si3": 1.45, "H4": -0.46, "H5": -0.61, "H6": -0.46}, "work_function_eV": {"clean": 4.92, "with_it": 4.42}, "d_band_centre_of_the_bonded_atoms_when_clean_eV": -0.32, "largest_move_of_a_slab_atom_Å": 0.2, "wavenumbers_cm-1": "169i 111 160 172 195 355 464 501 535 553 672 876 1014 1049 1607 1611 2167 3590", "structure_Å": "O1 0.00 0.00 1.00; H2 0.77 -0.34 1.50; Si3 -1.83 1.76 1.01; H4 -2.40 0.17 0.85; H5 -2.05 1.96 2.47; H6 -0.29 2.44 0.85; Si(s) 0.21 -0.16 -0.73; Mo(s) -0.68 2.70 -0.88; Mo(s) -2.69 0.52 -0.88"}}, "run_times": ["a search for a fragment's poses with the learned potential PET-MAD (60 atoms): 333 s on 16 vCPUs (Intel Xeon).", "a search for a step's saddles with the learned potential PET-MAD (60 atoms): 940 s on 16 vCPUs (AMD EPYC).", "rev-vdW-DF2 search for a saddle and its ends in our DFT code, with the learned potential PET-MAD choosing the steps, 2 runs (60 atoms): 417 to 836 s each on 16 vCPUs (AMD EPYC, Intel Xeon).", "rev-vdW-DF2 relaxation of a slab in our DFT code (54 atoms): 20 s on 16 vCPUs (AMD EPYC).", "rev-vdW-DF2 single point on a slab in our DFT code, with a search for lower electronic states, 3 runs (54 to 60 atoms): 14 to 178 s each on 16 vCPUs (AMD EPYC, Intel Xeon).", "r²SCAN+rVV10 single point on a slab in our DFT code, with a search for lower electronic states, 2 runs (54 to 60 atoms): 105 to 218 s each on 16 vCPUs (Intel Xeon).", "optB88-vdW single point on a slab in our DFT code, with a search for lower electronic states, 2 runs (54 to 60 atoms): 19 to 34 s each on 16 vCPUs (AMD EPYC).", "RPBE single point on a slab in our DFT code, with a search for lower electronic states, 2 runs (54 to 60 atoms): 16 to 71 s each on 16 vCPUs (AMD EPYC, Intel Xeon).", "searches for saddles and their ends with a learned potential, and not DFT (60 atoms): 29 s on one shared H100.", "rev-vdW-DF2 force constants of an adsorbate by finite differences in our DFT code (60 atoms): 390 s on 16 vCPUs (AMD EPYC)."]}